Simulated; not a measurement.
{"formula": "BaPuBr6", "space_group": "R-3", "property": "effective masses", "method": {"name": "r²SCAN+rVV10 without spin–orbit coupling or phonons, as the bare bands' conductivity masses, averaged over each edge's carriers at 300 K", "program": "The DFT code and BoltzTraP2 26.3.1"}, "notes": ["A carrier's mass is the harmonic mean over directions.", "The distance to the next band is the least at one k-point, among the states within 0.1 eV of the edge.", "A density-of-states mass is that of one band with both spins which would hold as many carriers.", "The moments are held in their order, which a real crystal may have lost at 300 K. Another order, even of nearly the same energy, can halve or double a heavy mass.", "In reality an actinide's 5f bands are much changed by spin–orbit coupling and by correlation, which are left out, so the figures for any edge that is made of them are only a rough guide.", "Coordinates of k are in the reciprocal axes of the conventional cell.", "The remaining notes are on the crystal's structure and ground state.", "A partly filled 5f shell has several states in r²SCAN, and a calculation can end in one that is up to 0.1 eV per atom above the lowest, with another gap and another ranking of the magnetic orders.", "r²SCAN puts the filled 5f levels of plutonium too high and the empty ones too low, so the real gap may be much wider than r²SCAN's, as it was by 1.5 to 2 eV in our tests of three dioxides.", "r²SCAN+rVV10 can choose the wrong magnetic order, or give one to a crystal that really has none."], "caution": "Some of these results are doubtful; see the notes after them.", "structure": {"cell": {"a": 7.083, "c": 20.362}, "sites": [["Ba", "3a", 0, 0, 0], ["Pu", "3b", 0, 0, 0.5], ["Br", "18f", -0.0034, 0.3787, 0.0873]], "relaxed_in": "r²SCAN+rVV10", "starting_structure": "a calculated one from the Alexandria database"}, "values": {"electron_mass_mₑ": 15, "electron_masses_by_direction_mₑ": {"in the ab plane": 24, "along c": 8.9}, "electron_density_of_states_mass_mₑ": 6.0, "effective_density_of_conduction_states_at_300_K_per_cm3": 3.7e+20, "conduction_bottom_at": "zone-boundary point k = (0, 0, 1.5)", "distance_to_the_next_conduction_band_of_its_spin_eV": 0.23, "distance_to_the_conduction_bottom_of_the_other_spin_eV": 1.17, "hole_mass_mₑ": 4.7, "hole_masses_by_direction_mₑ": {"in the ab plane": 13, "along c": 2.1}, "hole_density_of_states_mass_mₑ": 4.3, "effective_density_of_valence_states_at_300_K_per_cm3": 2.2e+20, "valence_top_at": "Γ", "distance_to_the_next_valence_band_of_its_spin_eV": 0.09, "distance_to_the_valence_top_of_the_other_spin_eV": 0.32}, "ground_state": {"method": "r²SCAN+rVV10", "program": "dft", "energy_above_hull_meV_per_atom": 52, "magnetic_order": "ferromagnetic", "kind_of_order_is_decided_in_this_method": false}, "notes_on_the_results": {"notes": ["HSE06 puts the valence top at zone-boundary point k = (0, 0, 1.5), so the holes' masses may differ from these.", "The gap of these bands, 0.95 eV, is well under HSE06's, 2.11, so their edges may be other states than the real ones, or have other shapes.", "The remaining notes are on the crystal's structure and ground state.", "The ground state's moments on plutonium are the spins alone, without the orbital moments that spin–orbit coupling brings. The real moments on plutonium, and their order, may be quite different, or they may vanish.", "The magnetic order is undecided, since the lowest states are too close to rank with confidence. The spins lie 7.1 Å or more apart and hardly couple, so they would be paramagnetic at all but the lowest temperatures.", "The gap depends on the order: in r²SCAN+rVV10 and on the same k-points, another state, with opposed spins and no net moment, has a gap that is 0.07 eV wider."], "on_the_method": {"known_error": "We have no test on magnets or on bands as narrow as its electrons' and holes', whose masses depend strongly on the functional, and whose real carriers often hop as small polarons."}}, "run_times": {"this_property": ["r²SCAN+rVV10 single point with band energies, 5 runs (8 atoms, 200 k-points, spin-polarised): from 40 s (bands at 36 k-points) to 59 s (bands at 273 k-points) on 16 vCPUs (AMD EPYC), summing to 3.9 min.", "BoltzTraP2, band interpolation and Boltzmann transport (8 atoms, 10 bands, 415 irreducible k-points): 6 s on 4 vCPUs (AMD EPYC).", "Together these used 63 vCPU-minutes."]}}